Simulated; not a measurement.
{"step": "N(CH3)2* → CH3NCH2* + H*", "face": "Pt(111)", "about": "Part of a network of reactions for the thermal atomic layer deposition of Pt on itself. The slab was cut from the crystal at rev-vdW-DF2's lattice (a = 3.954 Å), and is 6.8 Å thick, with its lowest 50% of atoms held. In rev-vdW-DF2's tests of this slab with Cl, CO and an adatom, a finer k-mesh than the energies' moved an energy of adsorption by up to 0.02 eV (1.5%), a wider cell (where the site was the same) by 0.03 eV (1.7%), and more held layers by 0.04 eV (2.7%), where the percentages are of those energies' mean size.", "method": "Plane-wave PAW DFT in our DFT code. rev-vdW-DF2 made the structures and vibrations, from starts that learned potentials proposed, and r²SCAN+rVV10, optB88-vdW and RPBE are single points on those structures. optB88-vdW is close kin to rev-vdW-DF2, so their agreement shows little, and RPBE has no dispersion, so it binds large fragments too weakly. A star marks what is adsorbed. Each fragment is alone in its cell on a clean face, where a film that grows is crowded and rough. Energies are electronic, with no zero-point energy unless they say so. The slab is Pt76, with its lowest 38 atoms held, in a cell of 1.29 nm² by 25 Å, with a dipole correction. Its k-mesh is 2×2 shifted for structures and 3×3 shifted for energies, which are extrapolated from a Gaussian smearing of 0.2 eV. Each energy had a search for lower electronic states. rev-vdW-DF2's also tested for a magnet, and the other methods have spin only where it found one. Wavenumbers are with the slab held still, so by the reduced mass the stretch of a bond to one of its atoms is too low, by up to about half where that atom is much the lighter. Reactants and products are each at their lowest found, and apart, from runs that aren't among those timed here. Atoms count as bonded within 1.22 times the sum of their covalent radii plus 0.1 Å, and hollows of different stacking aren't told apart.", "search": "The learned potential PET-MAD began 18 scans and 40 guesses with the bonds half made, and refined the lowest, which it also tried at 24 other places. Another learned potential climbed from 32 copies of the lowest tops. DFT tried 2 of the lowest paths, and a lower one may exist. Moves between sites and conformers are taken to be faster than the step. One calculator jumped between all these structures, which is the likely cause of any warning on its trajectory's energy.", "known_errors": ["Against 15 barriers of small molecules on Ru, Rh, Ir and NiAl, derived from measurements (three are those of functionals that match molecular beams, one of them RPBE), the mean absolute error was 0.41 eV (46% of the mean size) in rev-vdW-DF2, 0.50 (55%) in r²SCAN+rVV10, 0.35 (39%) in optB88-vdW and 0.16 (18%) in RPBE. On average rev-vdW-DF2 put the 7 from the gas 0.56 eV (77%) too low, the 5 splittings on the surface 0.29 eV (31%) too low and the 3 recombinations 0.28 eV (22%) too high. In rev-vdW-DF2, 29 differences between them of over 0.2 eV (0.87 on average) were 58% off, and 86% had the right sign. So rev-vdW-DF2 missed our pass mark (0.2 eV and 25%, with differences under 50% off and 85% right in sign). RPBE met it. Trends between faces are barely tested. No measured case had a halogen, a precursor or a large ligand, or was on Mo or a silicide.", "A random 162 steps were searched again on PET-MAD alone, about three times as hard and from another seed. In rev-vdW-DF2 its top was over 0.1 eV lower (about 14% of a typical barrier) in 24, and that much higher in 11. Only 10 of the lower ones were converged saddles that lead to the products, and those were at most 0.5 eV lower.", "As a test of the program alone, VASP made r²SCAN+rVV10 single points on the same structures for 1099 steps of smaller fragments without spin. Its barriers differed from our DFT code's by a mean 0.004 eV (0.6% of their mean size), and by at most 0.03."], "outcome": "The top is a saddle that was converged on DFT's forces, with a negative curvature along its mode. DFT relaxations from its two sides gave the structures before and after it. Those could stop at 0.05 eV/Å, so either may be a shelf and no true minimum.", "top_above_the_reactants_eV": {"rev-vdW-DF2": 0.41, "r²SCAN+rVV10": 0.45, "optB88-vdW": 0.42, "RPBE": 0.36, "range": "0.09 eV, 22% of their mean size (0.04 eV without RPBE)"}, "reaction_energy_eV": {"rev-vdW-DF2": -0.47, "r²SCAN+rVV10": -0.62, "optB88-vdW": -0.36, "RPBE": -0.33, "range": "0.29 eV, 65% of their mean size (0.26 eV without RPBE)", "signs": "agree"}, "rates": {"about": "By transition-state theory, at kT/h over the highest in free energy of the top and the two sides, with no tunnelling, diffusion or count of equivalent paths. Where two fragments meet, a constant is per site, and is to be multiplied by both coverages. The adsorbate's atoms vibrate harmonically on a rigid slab, with imaginary modes and those under 50 cm⁻¹ raised to that, which understates the entropy of what is loosely bound.", "°C": [200, 300, 400], "forward": {"rev-vdW-DF2_zero_point_change_to_the_top_eV": -0.15, "rev-vdW-DF2_prefactor_over_the_top_at_300_°C_per_s": "1.4e+13", "log10_rate_constant_per_s": {"rev-vdW-DF2": [10.4, 10.9, 11.3], "r²SCAN+rVV10": [9.9, 10.5, 11.0], "optB88-vdW": [10.2, 10.8, 11.2], "RPBE": [10.9, 11.3, 11.7], "range": [1.0, 0.8, 0.7], "range_without_RPBE": [0.5, 0.4, 0.3]}}, "backward": {"rev-vdW-DF2_zero_point_change_to_the_top_eV": -0.01, "rev-vdW-DF2_prefactor_over_the_top_at_300_°C_per_s": "4.1e+13", "log10_rate_constant_per_s": {"rev-vdW-DF2": [4.3, 6.0, 7.2], "r²SCAN+rVV10": [2.3, 4.3, 5.7], "optB88-vdW": [5.4, 6.9, 7.9], "RPBE": [6.3, 7.7, 8.6], "range": [4.0, 3.4, 2.9], "range_without_RPBE": [3.1, 2.6, 2.2]}}}, "in_rev-vdW-DF2": {"apart": {"N(CH3)2*": "N to 2 Pt", "CH3NCH2*": "C to 1 Pt; N to 2 Pt", "H*": "H to 3 Pt"}, "along_the_path": {"before": {"eV_against_the_top_on_the_structures_mesh": -0.09, "parting_C1–H2_Å": 1.12, "bonded": "N to 1 Pt"}, "top": {"eV_against_the_top_on_the_structures_mesh": 0.0, "parting_C1–H2_Å": 1.44, "bonded": "H to 1 Pt; N to 1 Pt"}, "after": {"eV_against_the_top_on_the_structures_mesh": -0.62, "parting_C1–H2_Å": 3.28, "bonded": "H to 1 Pt; N to 1 Pt"}}, "at_the_top": {"bonds_to_the_slab_Å": {"H2–Pt(s)": [1.72], "N5–Pt(s)": [2.02]}, "own_bonds_Å": {"C1–H3": 1.1, "C1–H4": 1.1, "C1–N5": 1.35, "N5–C6": 1.46, "C6–H7": 1.11, "C6–H8": 1.1, "C6–H9": 1.1}, "bader_charge_e": 0.1, "bader_charges_e": {"C1": 0.46, "H2": 0.02, "H3": 0.06, "H4": 0.08, "N5": -0.96, "C6": 0.32, "H7": 0.04, "H8": 0.02, "H9": 0.05}, "work_function_eV": {"clean": 5.95, "with_it": 5.07}, "d_band_centre_of_the_bonded_atoms_when_clean_eV": -2.18, "largest_move_of_a_slab_atom_Å": 0.17, "wavenumbers_cm-1": "712i 75 110 165 207 265 321 384 536 631 871 929 1045 1059 1111 1203 1272 1368 1396 1397 1422 1487 2816 2928 2955 3013 3024", "structure_Å": "C1 0.00 0.00 2.59; H2 0.81 -0.86 1.77; H3 0.22 -0.40 3.59; H4 0.53 0.92 2.31; N5 -1.27 -0.12 2.16; C6 -2.12 -1.07 2.86; H7 -1.91 -2.10 2.52; H8 -1.94 -1.00 3.95; H9 -3.17 -0.85 2.65; Pt(s) 1.08 -1.03 0.08; Pt(s) -1.54 0.11 0.16"}}, "run_times": ["a search for a fragment's poses with the learned potential PET-MAD (85 atoms): 1,131 s on 16 vCPUs (Intel Xeon).", "a search for a step's saddles with the learned potential PET-MAD (85 atoms): 772 s on 16 vCPUs (AMD EPYC).", "rev-vdW-DF2 search for a saddle and its ends in our DFT code, with the learned potential PET-MAD choosing the steps (85 atoms): 867 s on 16 vCPUs (AMD EPYC).", "rev-vdW-DF2 relaxation of a slab in our DFT code (76 atoms): 85 s on 16 vCPUs (Intel Xeon).", "rev-vdW-DF2 single point on a slab in our DFT code, with a search for lower electronic states, 3 runs (76 to 85 atoms): 26 to 1,006 s each on 16 vCPUs (AMD EPYC, Intel Xeon).", "r²SCAN+rVV10 single point on a slab in our DFT code, with a search for lower electronic states, 2 runs (76 to 85 atoms): 201 to 733 s each on 16 vCPUs (AMD EPYC, Intel Xeon).", "optB88-vdW single point on a slab in our DFT code, with a search for lower electronic states, 2 runs (76 to 85 atoms): 106 to 120 s each on 16 vCPUs (AMD EPYC).", "RPBE single point on a slab in our DFT code, with a search for lower electronic states, 2 runs (76 to 85 atoms): 82 to 88 s each on 16 vCPUs (AMD EPYC, Intel Xeon).", "searches for saddles and their ends with a learned potential, and not DFT (85 atoms): 19 s on one shared H100.", "rev-vdW-DF2 force constants of an adsorbate by finite differences in our DFT code, 2 runs (85 atoms): 751 to 867 s each on 16 vCPUs (AMD EPYC, Intel Xeon)."]}